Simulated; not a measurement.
{"formula": "FeRhPdPt", "space_group": "I-4m2", "property": "magnetic ground state among collinear orders", "method": {"name": "r²SCAN", "program": "dft", "known_error": "On metals of V to Ni other than oxides and halides in our tests, it told rightly whether a magnet has a net moment or is an antiferromagnet in 82 of 96, made strong magnets' net moments 14% too large on average, and gave moments to 13 of 22 that have no magnetic order. Its competing phases and elements may have used any of our builds. Put on one zero, their energies agreed within 0.13 meV per atom in nine of ten, but about one magnetic run in fifty ended in another state."}, "notes": ["The moments are spins alone, and a site's is that within a sphere whose radius is about 0.4 of its atom's shortest bond.", "The values with spin–orbit coupling rest on a further run, with no atom moved and the spins started along c. All the others leave it out.", "Moments that are too large can reverse the polarisation's sign, as they do in iron.", "r²SCAN puts the magnetic metals Cr, Fe and Co too low in energy beside many of their compounds, so one that has been made can seem unstable, most of all where that element is among its competing phases.", "In our tests r²SCAN made most magnetic metals' net moments too large, a few by over half. A weak moment can be several times too large, and even a large one may not be real.", "The magnetic orders were compared without spin–orbit coupling, which is strong on Rh, and can change which is lowest."], "caution": "Some of these results are doubtful; see the notes after them.", "values": {"magnetic_order": "ferromagnetic", "kind_of_order_is_decided_in_this_method": true, "net_moment_μB_per_formula_unit": 5.19, "magnetisation_T": 1.06, "site_moments_μB": {"Fe": 3.45, "Rh": 1.01, "Pd": 0.44, "Pt": 0.5}, "spin_polarisation_at_fermi_level_percent": -29, "with_spin_orbit": {"sizes_of_spin_moments_μB": {"Fe": 3.44, "Rh": 0.98, "Pd": 0.42, "Pt": 0.48}, "net_spin_moment_μB_per_formula_unit": 5.11}, "without_it_on_the_same_k_points": {"sizes_of_spin_moments_μB": {"Fe": 3.45, "Rh": 1.01, "Pd": 0.44, "Pt": 0.51}, "net_spin_moment_μB_per_formula_unit": 5.19}, "list_of_orders": [{"order": "parallel spins", "energy_meV_per_magnetic_atom": 0}, {"order": "spins opposed in none of the Fe–Fe pairs at 3.83 Å and half at 4.74 Å", "energy_meV_per_magnetic_atom": 77}, {"order": "spins opposed in none of the Fe–Fe pairs at 3.83 Å and all at 4.74 Å", "energy_meV_per_magnetic_atom": 142}, {"order": "spins opposed in half of the Fe–Fe pairs at 3.83 Å and half at 4.74 Å", "energy_meV_per_magnetic_atom": 197}, {"order": "spins opposed in all of the Fe–Fe pairs at 3.83 Å and half at 4.74 Å", "energy_meV_per_magnetic_atom": 248}]}, "structure": {"cell": {"a": 3.832, "c": 7.768}, "sites": [["Fe", "2a", 0, 0, 0], ["Rh", "2b", 0, 0, 0.5], ["Pd", "2c", 0, 0.5, 0.25], ["Pt", "2d", 0, 0.5, 0.75]], "relaxed_in": "r²SCAN", "starting_structure": "a calculated one from the Alexandria database"}, "ground_state": {"method": "r²SCAN", "program": "dft", "energy_above_hull_meV_per_atom": 54}, "notes_on_the_results": {"notes": ["By their coarse meshes of k-points, the list's energies can be several meV off.", "The polarisation is averaged over about 0.1 eV, and is negative since it favours the minority spin.", "This is the lowest state found from seven collinear starts. The list's distances and energies, per Fe, are from rougher runs with fewer k-points, on the structure relaxed from parallel spins. With the two compared states relaxed and with the full k-points, the best other state of short period (spins opposed in none of the pairs at 3.83 Å and all at 4.74 Å) lies 128 meV per Fe higher. An order that turns over less often, as with two layers up and two down, or unevenly, as with one spin in four, lies closer to parallel spins, at +69 meV per Fe with the full k-points, but isn't counted as the best other state. The list leaves out the state without moments, which lies at +2025."]}}